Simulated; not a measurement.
{"formula": "Ba5Sb4", "space_group": "Cmce", "property": "surface energy and band edges", "of": {"face": "(2 0 1)", "termination": "Ba, with 2 Sb at 0.12 Å beneath it as cut"}, "method": {"name": "r²SCAN+rVV10 on a slab", "program": "dft"}, "notes": ["The cut breaks 13.9 Ba–Sb (3.48 to 3.83 Å) bonds per nm², besides 5.2 Ba–Ba (4.00 to 4.29 Å) contacts, for the two new faces together.", "The slab is bare and stoichiometric. A learned potential (PET-OMat) chose its cut and starting positions, from which r²SCAN+rVV10 relaxed it.", "The values leave out spin–orbit coupling."], "caution": "Some of these results are doubtful; see the notes after them.", "structure": {"cell": {"a": 17.788, "b": 9.055, "c": 9.102}, "sites": [["Ba", "4a", 0, 0, 0], ["Ba", "16g", 0.1462, 0.1697, 0.3342], ["Sb", "8d", 0.1987, 0, 0], ["Sb", "8f", 0, 0.1129, 0.6127]], "relaxed_in": "r²SCAN+rVV10", "starting_structure": "a measured one from the Crystallography Open Database", "slab": {"atoms": 36, "thickness_A": 12.7, "surface_cell": {"a": 9.05, "b": 13.51, "gamma": 109.6}}}, "values": {"surface_energy_J_per_m2": null, "ionisation_energy_eV": null, "electron_affinity_eV": null}, "ground_state": {"method": "r²SCAN+rVV10", "program": "dft", "energy_above_hull_meV_per_atom": 0, "magnetic_order": "none"}, "notes_on_the_results": {"notes": ["More than 3.5 Å below the face, neighbouring atoms move 0.7 Å against each other as the slab relaxes, so it may no longer be a piece of this crystal. So its figures are unreliable, and none is given as a value.", "The remaining notes are on the crystal's structure and ground state.", "In r²SCAN+rVV10, a gap as narrow as this crystal's is often half the real one, or less."], "on_the_method": {"known_error": "None applies, since it gives no value."}}, "run_times": {"this_property": ["The learned potential PET-OMat, first guess at the structure, which DFT may not use (18 atoms): 7 s on 4 vCPUs (AMD EPYC).", "The learned potential PET-OMat, screening and relaxations of candidate slabs, 3 runs (at most 128 atoms): from 50 s (1 face) to 10 min (13 faces) on 16 vCPUs (AMD EPYC), summing to 13 min.", "r²SCAN+rVV10 relaxation in a fixed cell, 8 runs (cell with vacuum): from 25 s (36 atoms, 9 k-points, 5 steps) to 4.5 min (108 atoms, 6 k-points, 4 steps) on 16 vCPUs (AMD EPYC), summing to 13 min.", "r²SCAN+rVV10 single point, 14 runs: from 12 s (36 atoms, 4 k-points, cell with vacuum) to 4.2 min (108 atoms, 12 k-points, cell with vacuum) on 16 vCPUs (AMD EPYC), summing to 14 min.", "r²SCAN+rVV10 single point with band energies, 3 runs (cell with vacuum): from 84 s (54 atoms, 16 k-points, bands at 12 k-points) to 7.7 min (108 atoms, 12 k-points, bands at 10 k-points) on 16 vCPUs (AMD EPYC), summing to 11 min.", "r²SCAN+rVV10 single point with band energies, 2 runs (18 atoms, bands at 1 k-point): 17 s (3×3×3 k-mesh) and 23 s (36 k-points) on 4 vCPUs (AMD EPYC).", "HSE06 single point with band energies (18 atoms, 3×3×3 k-mesh, bands at 6 k-points): 57 s on 32 vCPUs (AMD EPYC).", "HSE06 single point, 3 runs (4 k-points, cell with vacuum): from 67 s (36 atoms) to 11 min (72 atoms) on 16 vCPUs (AMD EPYC), summing to 14 min.", "Together these used 18 vCPU-hours.", "These runs were for 4 cuts of its faces together."]}}